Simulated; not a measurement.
{"formula": "Li2C5O5·2H2O", "space_group": "C2/c", "property": "orbital make-up of the electronic states", "method": {"name": "r²SCAN+rVV10, with Löwdin's projections of the states", "program": "our DFT code", "known_error": "In our tests on 61 crystals, our DFT code and VASP agreed within 0.05 eV on a centre and 1 point on a share nine times in ten, but another choice of orbitals often changes a share by 10 to 60% of itself, and typically moves a centre by 0.1 eV, or by 0.3 for an early metal's d and 0.7 for a metal's p."}, "notes": ["Our DFT code projects the states on free atoms' orbitals, made orthogonal by Löwdin's method, and our own script averages over energy, so counts and shares are approximate.", "A shell's centre is the mean energy of the middle 80% of its filled states, over all its element's atoms, and its marks are the means around their 10% and 90% points. Its count includes its share of the bonds, so a formally empty shell has one too.", "Energies are from the valence-band top, and states are counted down to −12 eV. A shell may have gaps between its marks, so its centre is a mean and needn't be a level. Weight in a distant band can pull a mark far out, and the centre too.", "The shares of the highest filled and the lowest empty state are means over any states that are degenerate with them. Those within 0.3 eV can differ, since a flatter band nearby can outweigh that state.", "The rest of the states lies in shells that aren't named, such as most elements' outer s, or in no orbital, as between the atoms. Most metals' empty p shells aren't projected on, so their neighbours' counts and shares take in part of that weight.", "The remaining notes are on the crystal's structure and ground state.", "The gap in r²SCAN+rVV10 is typically 20 to 30% too narrow, by our tests."], "caution": "Some of these results are doubtful; see the notes after them.", "structure": {"cell": {"a": 14.863, "b": 7.564, "c": 6.38, "beta": 105.79}, "sites": [["Li", "8f", 0.112, 0.0584, 0.3128], ["H", "8f", 0.1983, 0.1389, 0.6865], ["H", "8f", 0.2435, 0.0388, 0.1328], ["C", "4e", 0, 0.7395, 0.25], ["C", "8f", 0.0513, 0.441, 0.275], ["C", "8f", 0.0827, 0.374, 0.791], ["O", "4e", 0, 0.9056, 0.25], ["O", "8f", 0.1024, 0.3091, 0.2988], ["O", "8f", 0.1654, 0.3239, 0.8317], ["O", "8f", 0.1835, 0.0242, 0.6151]], "relaxed_in": "r²SCAN+rVV10", "starting_structure": "a measured one from the Crystallography Open Database"}, "values": {"filled_shells": {"H 1s": {"electrons_per_atom": 0.4, "centre_eV": -7.92, "lower_mark_eV": -9.1, "upper_mark_eV": -5.0}, "C 2p": {"electrons_per_atom": 2.3, "centre_eV": -6.65, "lower_mark_eV": -11.1, "upper_mark_eV": -1.7}, "O 2p": {"electrons_per_atom": 4.8, "centre_eV": -4.42, "lower_mark_eV": -8.1, "upper_mark_eV": -1.3}}, "shares_within_0.3_eV_of_the_valence_band_top_percent": {"O 2p": 65, "C 2p": 32, "the rest": 3}, "shares_within_0.3_eV_of_the_conduction_band_bottom_percent": {"C 2p": 55, "O 2p": 42, "the rest": 3}, "shares_of_the_highest_filled_state_percent": {"O 2p": 65, "C 2p": 33, "the rest": 3}, "shares_of_the_lowest_empty_state_percent": {"C 2p": 51, "O 2p": 45, "H 1s": 1, "the rest": 3}}, "ground_state": {"method": "r²SCAN+rVV10", "program": "our DFT code", "energy_above_hull_meV_per_atom": 177, "magnetic_order": "none"}, "notes_on_the_results": {"notes": ["What a shell has below the lowest energy that is counted, as in the 2s bands of N, O and F, is left out, so its count can be short. That limit may run through a band here, so the marks and centres of C 2p may depend on it."]}, "run_times": {"this_property": ["Our DFT code, r²SCAN+rVV10 single point with density of states (36 atoms, 4×4×4 k-mesh, 9×9×9 k-mesh for the density of states): 46 s on 16 vCPUs (AMD EPYC)."]}}